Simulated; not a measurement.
{"formula": "Sr5Mg", "space_group": "C2/m", "property": "magnetic moments under pressure", "method": {"name": "r²SCAN, from cells of slightly less and more volume with the shape and atoms relaxed, at 0 K", "program": "dft", "known_error": "In our tests of r²SCAN on three strongly magnetic metals, the net moment's fall with pressure was within 12% of the measured one in two of them, but three times too small in YFe₂, and in 29 crystals whose d ln m/d ln V was 1 or more, another meta-GGA found no magnetic order in half, and typically differed by a factor of two in the rest."}, "caution": "The crystal's structure or ground state is in some doubt; see the notes after the results.", "values": {"log_moment_slope_with_log_volume": -0.13, "hydrostatic_bulk_modulus_GPa": 13.4}, "structure": {"cell": {"a": 14.664, "b": 4.347, "c": 10.301, "beta": 112.56}, "sites": [["Sr", "2a", 0, 0, 0], ["Sr", "4i", 0.3295, 0, 0.2073], ["Sr", "4i", 0.3633, 0, 0.6346], ["Mg", "2c", 0, 0, 0.5]], "relaxed_in": "r²SCAN", "starting_structure": "a calculated one from the Alexandria database"}, "ground_state": {"method": "r²SCAN", "program": "dft", "energy_above_hull_meV_per_atom": 39, "magnetic_order": "ferromagnetic", "kind_of_order_is_decided_in_this_method": false}, "notes_on_the_results": {"notes": ["With 2% less and more volume (steps of 0.02 in ln V), and the shape and atoms relaxed, in the same magnetic order, the pressure changes by +0.28 and −0.26 GPa, which is a bulk modulus of 13.4 GPa. Each 1% of volume changes a by 0.36%, b by 0.27% and c by 0.36%, and the angles too.", "The integral of the spin density's size, which is 0.36 μB per atom, changes by +0.27% when squeezed and by −0.24% when stretched, so d ln m/d ln V is −0.13. The net moment changes by +0.034 and −0.034 μB per formula unit.", "The remaining notes are on the crystal's structure and ground state.", "Another structure of this formula, one from Alexandria in space group P4/mmm, lies 15 meV per atom below the crystal.", "DFT often gives a metal weak moments that the real one lacks, so this one's may not be real.", "In the search of magnetic orders, one start lost its moments as it relaxed, and ended about 11 meV per atom below the ground state that is given, in another structure. So the crystal has a lower form."]}, "run_times": {"this_property": ["r²SCAN relaxation in a fixed cell, 9 runs (6 atoms, 288 k-points, spin-polarised): from 48 s (1 step) to 2.0 min (3 steps) on 16 vCPUs (Intel Xeon), summing to 11 min."]}}